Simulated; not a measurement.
{"material": "amorphous Ca₀.₈Al₀.₂O₁.₁ on GaN", "family": "amorphous insulators on GaN and silicon carbide", "design": {"channel": "GaN", "host": "Ca", "guest": "Al", "share": 0.2, "nitrogen": 0}, "what": "one periodic stack of amorphous Ca₀.₈Al₀.₂O₁.₁ and GaN(0001), with two interfaces", "formula": "Al12Ca48Ga120H18N120O75", "method": "Quenched from the melt with the learned potential PET-MAD, and partly relaxed in r²SCAN with the channel's inner planes held. The barriers use this stack's line-up, HSE06 edges for the channel, and dielectric-dependent PBE0 edges for the vibrating glass. The channel is two mirrored halves, whose backs are capped with hydrogen and face each other across a gap.", "check_against_measurements": {"summary": "Barriers for holes were compared with 18 photoemission values from three groups, mostly of simple oxides on GaN. A change of insulator within one group's values was 0.63 eV off, against 1.03 eV for predicting no change, but among the metal oxides alone it was hardly better than predicting no change. Barriers for electrons failed the same check (1.6 eV off, no better than no change), and oxynitrides, the interface's own dipole and the other properties are unchecked.", "properties": {"barrier for holes": {"bar": "missed, with an error in a change of 0.63 eV, where 0.5 was allowed and predicting no change gives 1.03", "least_change_taken_as_resolved": "0.65 eV"}}, "failed": {"barrier for electrons": "an error in a change of 1.63 eV, against a bar of 0.50 and 1.60 for predicting no change"}}, "known_limit": "Against 12 measured cases on GaN and SiC, ten of this method's conduction edges were within about 0.8 eV, as often high as low. MgO's was about 3 eV too low, and that of an oxide of Al and Ti 1.5 eV too high. So a change in the barrier for electrons between insulators was no better than predicting none.", "caveats": ["By our own rule, a cell is partly crystallised if its cations' strongest Bragg peak is over half a perfect crystal's. Glassy ones have 0.15 to 0.4 of it, and some lie between.", "The hybrid's gaps of these glasses can miss those of real films by about 2 eV either way. Silica's is 9.9 eV against a measured 8.9 (Afanas'ev and Stesmans, 2000), and MgO's barriers on GaN are 2.3 eV for holes and 0.1 for electrons, against a measured 1.2 and 2.8 (Supardan and colleagues, 2019)."], "quench_ps": 13.8, "partly_crystallised": false, "strongest_bragg_peak_of_the_cations": 0.153, "barriers_ev": {"electrons": 0.984, "holes": 1.343}, "r2scan_gap_at_one_k_point_ev": 2.203, "largest_force_left_ev_angstrom": 0.075, "structure_from_learned_potential": {"lattice_angstrom": [[9.567, 5.524, 0.0], [-9.567, 5.524, 0.0], [0.0, 0.0, 52.573]], "sites_fractional": [["Ga", 0.0036, 0.5034, 0.5367], ["Ga", 0.1738, 0.8356, 0.5349], ["Ga", 0.0013, 0.9982, 0.5331], ["Ga", 0.171, 0.3318, 0.5339], ["Ga", 0.3311, 0.6595, 0.5363], ["Ga", 0.3355, 0.1659, 0.532], ["Ga", 0.5112, 0.5041, 0.5344], ["Ga", 0.669, 0.8381, 0.5355], ["Ga", 0.4981, 0.9986, 0.5349], ["Ga", 0.6639, 0.3301, 0.5234], ["Ga", 0.8354, 0.6733, 0.5345], ["Ga", 0.8342, 0.1722, 0.5345], ["N", 0.1675, 0.6653, 0.5223], ["N", 0.338, 0.0019, 0.5208], ["N", 0.1671, 0.165, 0.5208], ["N", 0.3391, 0.4974, 0.5222], ["N", 0.4982, 0.8319, 0.523], ["N", 0.4988, 0.3335, 0.5197], ["N", 0.6714, 0.6742, 0.5214], ["N", 0.836, 0.005, 0.5223], ["N", 0.6652, 0.1627, 0.5206], ["N", 0.8329, 0.5006, 0.5223], ["N", 0.0041, 0.8333, 0.5216], ["N", 0.0037, 0.3364, 0.5227], ["Ga", 0.1675, 0.6667, 0.4853], ["Ga", 0.3338, 0.9995, 0.4842], ["Ga", 0.166, 0.1665, 0.4841], ["Ga", 0.334, 0.5002, 0.485], ["Ga", 0.4993, 0.8321, 0.4854], ["Ga", 0.4967, 0.3337, 0.4827], ["Ga", 0.6674, 0.6682, 0.4847], ["Ga", 0.8334, 1.0, 0.4849], ["Ga", 0.6662, 0.1624, 0.4831], ["Ga", 0.8374, 0.5039, 0.4839], ["Ga", 0.0013, 0.8337, 0.4846], ["Ga", 0.0009, 0.3342, 0.4852], ["N", 0.0, 0.5, 0.4721], ["N", 0.1667, 0.8333, 0.4721], ["N", 0.0, 0.0, 0.4721], ["N", 0.1667, 0.3333, 0.4721], ["N", 0.3333, 0.6667, 0.4721], ["N", 0.3333, 0.1667, 0.4721], ["N", 0.5, 0.5, 0.4721], ["N", 0.6667, 0.8333, 0.4721], ["N", 0.5, 0.0, 0.4721], ["N", 0.6667, 0.3333, 0.4721], ["N", 0.8333, 0.6667, 0.4721], ["N", 0.8333, 0.1667, 0.4721], ["Ga", 0.0, 0.5, 0.4349], ["Ga", 0.1667, 0.8333, 0.4349], ["Ga", 0.0, 0.0, 0.4349], ["Ga", 0.1667, 0.3333, 0.4349], ["Ga", 0.3333, 0.6667, 0.4349], ["Ga", 0.3333, 0.1667, 0.4349], ["Ga", 0.5, 0.5, 0.4349], ["Ga", 0.6667, 0.8333, 0.4349], ["Ga", 0.5, 0.0, 0.4349], ["Ga", 0.6667, 0.3333, 0.4349], ["Ga", 0.8333, 0.6667, 0.4349], ["Ga", 0.8333, 0.1667, 0.4349], ["N", 0.1667, 0.6667, 0.4227], ["N", 0.3333, 1.0, 0.4227], ["N", 0.1667, 0.1667, 0.4227], ["N", 0.3333, 0.5, 0.4227], ["N", 0.5, 0.8333, 0.4227], ["N", 0.5, 0.3333, 0.4227], ["N", 0.6667, 0.6667, 0.4227], ["N", 0.8333, 1.0, 0.4227], ["N", 0.6667, 0.1667, 0.4227], ["N", 0.8333, 0.5, 0.4227], ["N", 0.0, 0.8333, 0.4227], ["N", 1.0, 0.3333, 0.4227], ["Ga", 0.1667, 0.6667, 0.3855], ["Ga", 0.3333, 1.0, 0.3855], ["Ga", 0.1667, 0.1667, 0.3855], ["Ga", 0.3333, 0.5, 0.3855], ["Ga", 0.5, 0.8333, 0.3855], ["Ga", 0.5, 0.3333, 0.3855], ["Ga", 0.6667, 0.6667, 0.3855], ["Ga", 0.8333, 1.0, 0.3855], ["Ga", 0.6667, 0.1667, 0.3855], ["Ga", 0.8333, 0.5, 0.3855], ["Ga", 0.0, 0.8333, 0.3855], ["Ga", 1.0, 0.3333, 0.3855], ["N", 0.0, 0.5, 0.3733], ["N", 0.1667, 0.8333, 0.3733], ["N", 0.0, 0.0, 0.3733], ["N", 0.1667, 0.3333, 0.3733], ["N", 0.3333, 0.6667, 0.3733], ["N", 0.3333, 0.1667, 0.3733], ["N", 0.5, 0.5, 0.3733], ["N", 0.6667, 0.8333, 0.3733], ["N", 0.5, 0.0, 0.3733], ["N", 0.6667, 0.3333, 0.3733], ["N", 0.8333, 0.6667, 0.3733], ["N", 0.8333, 0.1667, 0.3733], ["Ga", 0.0, 0.5, 0.3361], ["Ga", 0.1667, 0.8333, 0.3361], ["Ga", 0.0, 0.0, 0.3361], ["Ga", 0.1667, 0.3333, 0.3361], ["Ga", 0.3333, 0.6667, 0.3361], ["Ga", 0.3333, 0.1667, 0.3361], ["Ga", 0.5, 0.5, 0.3361], ["Ga", 0.6667, 0.8333, 0.3361], ["Ga", 0.5, 0.0, 0.3361], ["Ga", 0.6667, 0.3333, 0.3361], ["Ga", 0.8333, 0.6667, 0.3361], ["Ga", 0.8333, 0.1667, 0.3361], ["N", 0.1667, 0.6667, 0.3239], ["N", 0.3333, 1.0, 0.3239], ["N", 0.1667, 0.1667, 0.3239], ["N", 0.3333, 0.5, 0.3239], ["N", 0.5, 0.8333, 0.3239], ["N", 0.5, 0.3333, 0.3239], ["N", 0.6667, 0.6667, 0.3239], ["N", 0.8333, 1.0, 0.3239], ["N", 0.6667, 0.1667, 0.3239], ["N", 0.8333, 0.5, 0.3239], ["N", 0.0, 0.8333, 0.3239], ["N", 1.0, 0.3333, 0.3239], ["H", 0.3333, 1.0, 0.3045], ["H", 0.1667, 0.1667, 0.3045], ["H", 0.3333, 0.5, 0.3045], ["H", 0.5, 0.8333, 0.3045], ["H", 0.6667, 0.6667, 0.3045], ["H", 0.6667, 0.1667, 0.3045], ["H", 0.8333, 0.5, 0.3045], ["H", 0.0, 0.8333, 0.3045], ["H", 1.0, 0.3333, 0.3045], ["Ga", 0.0005, 0.5045, 0.9972], ["Ga", 0.1716, 0.8368, 0.9983], ["Ga", 0.0012, 0.9982, 0.0011], ["Ga", 0.169, 0.3341, 0.0001], ["Ga", 0.3326, 0.6657, 0.9988], ["Ga", 0.3354, 0.167, 0.0028], ["Ga", 0.4996, 0.4988, 0.0008], ["Ga", 0.6703, 0.8331, 0.9979], ["Ga", 0.5029, 0.0, 0.0005], ["Ga", 0.6674, 0.3325, 0.9993], ["Ga", 0.8336, 0.6649, 0.0008], ["Ga", 0.8378, 0.1679, 0.0006], ["N", 0.1661, 0.6685, 0.0112], ["N", 0.3355, 0.9997, 0.013], ["N", 0.1661, 0.1658, 0.0128], ["N", 0.3323, 0.4993, 0.0126], ["N", 0.5039, 0.8327, 0.0111], ["N", 0.5033, 0.3338, 0.0129], ["N", 0.6671, 0.6666, 0.0119], ["N", 0.8336, 0.9982, 0.0123], ["N", 0.6706, 0.1678, 0.012], ["N", 0.8339, 0.4993, 0.0121], ["N", 0.0026, 0.8323, 0.0117], ["N", 0.004, 0.3392, 0.0111], ["Ga", 0.1663, 0.6667, 0.0485], ["Ga", 0.3333, 0.999, 0.0497], ["Ga", 0.1663, 0.1668, 0.0498], ["Ga", 0.333, 0.5001, 0.0494], ["Ga", 0.5008, 0.8328, 0.0487], ["Ga", 0.5014, 0.334, 0.0497], ["Ga", 0.6668, 0.6672, 0.0492], ["Ga", 0.8325, 0.9992, 0.0493], ["Ga", 0.6671, 0.1671, 0.0492], ["Ga", 0.8339, 0.4996, 0.049], ["Ga", 0.001, 0.833, 0.0492], ["Ga", 0.001, 0.3352, 0.0488], ["N", 0.0, 0.5, 0.0616], ["N", 0.1667, 0.8333, 0.0616], ["N", 0.0, 0.0, 0.0616], ["N", 0.1667, 0.3333, 0.0616], ["N", 0.3333, 0.6667, 0.0616], ["N", 0.3333, 0.1667, 0.0616], ["N", 0.5, 0.5, 0.0616], ["N", 0.6667, 0.8333, 0.0616], ["N", 0.5, 0.0, 0.0616], ["N", 0.6667, 0.3333, 0.0616], ["N", 0.8333, 0.6667, 0.0616], ["N", 0.8333, 0.1667, 0.0616], ["Ga", 0.0, 0.5, 0.0988], ["Ga", 0.1667, 0.8333, 0.0988], ["Ga", 0.0, 0.0, 0.0988], ["Ga", 0.1667, 0.3333, 0.0988], ["Ga", 0.3333, 0.6667, 0.0988], ["Ga", 0.3333, 0.1667, 0.0988], ["Ga", 0.5, 0.5, 0.0988], ["Ga", 0.6667, 0.8333, 0.0988], ["Ga", 0.5, 0.0, 0.0988], ["Ga", 0.6667, 0.3333, 0.0988], ["Ga", 0.8333, 0.6667, 0.0988], ["Ga", 0.8333, 0.1667, 0.0988], ["N", 0.1667, 0.6667, 0.111], ["N", 0.3333, 1.0, 0.111], ["N", 0.1667, 0.1667, 0.111], ["N", 0.3333, 0.5, 0.111], ["N", 0.5, 0.8333, 0.111], ["N", 0.5, 0.3333, 0.111], ["N", 0.6667, 0.6667, 0.111], ["N", 0.8333, 1.0, 0.111], ["N", 0.6667, 0.1667, 0.111], ["N", 0.8333, 0.5, 0.111], ["N", 0.0, 0.8333, 0.111], ["N", 1.0, 0.3333, 0.111], ["Ga", 0.1667, 0.6667, 0.1482], ["Ga", 0.3333, 1.0, 0.1482], ["Ga", 0.1667, 0.1667, 0.1482], ["Ga", 0.3333, 0.5, 0.1482], ["Ga", 0.5, 0.8333, 0.1482], ["Ga", 0.5, 0.3333, 0.1482], ["Ga", 0.6667, 0.6667, 0.1482], ["Ga", 0.8333, 1.0, 0.1482], ["Ga", 0.6667, 0.1667, 0.1482], ["Ga", 0.8333, 0.5, 0.1482], ["Ga", 0.0, 0.8333, 0.1482], ["Ga", 1.0, 0.3333, 0.1482], ["N", 0.0, 0.5, 0.1604], ["N", 0.1667, 0.8333, 0.1604], ["N", 0.0, 0.0, 0.1604], ["N", 0.1667, 0.3333, 0.1604], ["N", 0.3333, 0.6667, 0.1604], ["N", 0.3333, 0.1667, 0.1604], ["N", 0.5, 0.5, 0.1604], ["N", 0.6667, 0.8333, 0.1604], ["N", 0.5, 0.0, 0.1604], ["N", 0.6667, 0.3333, 0.1604], ["N", 0.8333, 0.6667, 0.1604], ["N", 0.8333, 0.1667, 0.1604], ["Ga", 0.0, 0.5, 0.1976], ["Ga", 0.1667, 0.8333, 0.1976], ["Ga", 0.0, 0.0, 0.1976], ["Ga", 0.1667, 0.3333, 0.1976], ["Ga", 0.3333, 0.6667, 0.1976], ["Ga", 0.3333, 0.1667, 0.1976], ["Ga", 0.5, 0.5, 0.1976], ["Ga", 0.6667, 0.8333, 0.1976], ["Ga", 0.5, 0.0, 0.1976], ["Ga", 0.6667, 0.3333, 0.1976], ["Ga", 0.8333, 0.6667, 0.1976], ["Ga", 0.8333, 0.1667, 0.1976], ["N", 0.1667, 0.6667, 0.2098], ["N", 0.3333, 1.0, 0.2098], ["N", 0.1667, 0.1667, 0.2098], ["N", 0.3333, 0.5, 0.2098], ["N", 0.5, 0.8333, 0.2098], ["N", 0.5, 0.3333, 0.2098], ["N", 0.6667, 0.6667, 0.2098], ["N", 0.8333, 1.0, 0.2098], ["N", 0.6667, 0.1667, 0.2098], ["N", 0.8333, 0.5, 0.2098], ["N", 0.0, 0.8333, 0.2098], ["N", 1.0, 0.3333, 0.2098], ["H", 0.3333, 1.0, 0.2292], ["H", 0.1667, 0.1667, 0.2292], ["H", 0.3333, 0.5, 0.2292], ["H", 0.5, 0.8333, 0.2292], ["H", 0.6667, 0.6667, 0.2292], ["H", 0.6667, 0.1667, 0.2292], ["H", 0.8333, 0.5, 0.2292], ["H", 0.0, 0.8333, 0.2292], ["H", 1.0, 0.3333, 0.2292], ["O", 0.5115, 0.0162, 0.5705], ["O", 0.7817, 0.4873, 0.9185], ["Ca", 0.6314, 0.7734, 0.7624], ["Ca", 0.2588, 0.5288, 0.7553], ["Ca", 0.2226, 0.2927, 0.8441], ["Ca", 0.3961, 0.3931, 0.593], ["Ca", 0.1275, 0.4517, 0.5925], ["O", 0.8059, 0.1848, 0.5688], ["Ca", 0.8519, 0.7768, 0.8105], ["O", 0.7836, 0.3243, 0.7209], ["Ca", 0.5046, 0.0099, 0.6816], ["Ca", 0.6884, 0.1588, 0.943], ["Ca", 0.7443, 0.1849, 0.8674], ["O", 0.7596, 0.4177, 0.661], ["O", 0.4574, 0.1804, 0.6743], ["O", 0.594, 0.4628, 0.8178], ["O", 0.0354, 0.999, 0.8097], ["O", 0.2185, 0.1521, 0.6112], ["O", 0.2943, 0.3577, 0.8029], ["Ca", 0.8136, 0.6539, 0.6534], ["Al", 0.1444, 0.3808, 0.7988], ["O", 0.3783, 0.0678, 0.9215], ["Ca", 0.7589, 0.448, 0.5776], ["O", 0.1876, 0.8645, 0.6257], ["Ca", 0.5397, 0.1974, 0.7543], ["O", 0.0991, 0.4691, 0.6672], ["O", 0.3085, 0.4813, 0.6217], ["Ca", 0.9079, 0.0417, 0.6947], ["O", 0.203, 0.8728, 0.9634], ["O", 0.5786, 0.5114, 0.6252], ["Ca", 0.9269, 0.3809, 0.7542], ["O", 0.4999, 0.0224, 0.9659], ["Ca", 0.0274, 0.8104, 0.5919], ["Ca", 0.6094, 0.8679, 0.8409], ["O", 0.8342, 0.6672, 0.9645], ["O", 0.3387, 0.1707, 0.9669], ["O", 0.6867, 0.3467, 0.9643], ["O", 0.4778, 0.0197, 0.7256], ["O", 0.3745, 0.6936, 0.9093], ["O", 0.0428, 0.3121, 0.8257], ["O", 0.8804, 0.848, 0.6213], ["O", 0.6793, 0.0413, 0.6147], ["O", 0.1259, 0.5656, 0.7287], ["O", 0.7397, 0.1871, 0.7693], ["Ca", 0.8148, 0.2466, 0.6431], ["Ca", 0.1798, 0.6849, 0.9393], ["O", 0.0196, 0.0055, 0.5688], ["Ca", 0.145, 0.0032, 0.9118], ["Al", 0.1727, 0.1509, 0.5791], ["O", 0.7069, 0.856, 0.8011], ["O", 0.8821, 0.8373, 0.9189], ["Al", 0.339, 0.32, 0.9538], ["Ca", 0.1802, 0.1355, 0.7807], ["Ca", 0.1787, 0.3112, 0.9004], ["Ca", 0.0947, 0.988, 0.6429], ["Ca", 0.9211, 0.7778, 0.711], ["O", 0.134, 0.9442, 0.7246], ["Al", 0.9995, 0.1523, 0.953], ["Ca", 0.9854, 0.9766, 0.8525], ["O", 0.6496, 0.0976, 0.8302], ["Ca", 0.2814, 0.1415, 0.702], ["O", 0.324, 0.658, 0.9648], ["Al", 0.4008, 0.6469, 0.8784], ["O", 0.6918, 0.8194, 0.9623], ["Ca", 0.5562, 0.312, 0.6398], ["O", 0.5337, 0.5259, 0.7686], ["O", 0.8138, 0.0166, 0.8616], ["Ca", 0.1519, 0.316, 0.6475], ["Ca", 0.7822, 0.9633, 0.9018], ["Ca", 0.9512, 0.4829, 0.6931], ["Ca", 0.481, 0.8123, 0.5909], ["O", 0.1708, 0.3036, 0.5694], ["O", 0.4509, 0.3169, 0.7282], ["Al", 0.4698, 0.4037, 0.7938], ["O", 0.6444, 0.0661, 0.9033], ["O", 0.4606, 0.5685, 0.6708], ["Ca", 0.6522, 0.5438, 0.8563], ["Ca", 0.7323, 0.9145, 0.6438], ["O", 0.2076, 0.5606, 0.7959], ["Al", 0.3554, 0.0289, 0.9539], ["O", 0.2624, 0.4786, 0.8679], ["O", 0.3361, 0.7879, 0.6849], ["O", 0.8617, 0.1667, 0.9659], ["O", 0.8728, 0.7317, 0.8519], ["O", 0.2067, 0.8636, 0.5684], ["Ca", 0.7045, 0.0884, 0.7295], ["Ca", 0.5397, 0.2992, 0.9068], ["Ca", 0.4846, 0.6549, 0.9422], ["O", 0.6781, 0.8543, 0.5702], ["Ca", 0.3432, 0.0274, 0.5954], ["Ca", 0.1949, 0.5903, 0.8383], ["O", 0.0831, 0.3028, 0.7688], ["Ca", 0.6906, 0.6949, 0.5939], ["O", 0.566, 0.4964, 0.5668], ["O", 0.9822, 0.5256, 0.9623], ["O", 0.6118, 0.3169, 0.8662], ["O", 0.1676, 0.2918, 0.9643], ["O", 0.1162, 0.1383, 0.6753], ["O", 0.4701, 0.4763, 0.9665], ["Ca", 0.6146, 0.7301, 0.6989], ["Al", 0.5232, 0.4949, 0.7353], ["Ca", 0.8729, 0.0553, 0.5928], ["O", 0.3338, 0.1812, 0.5668], ["O", 0.9974, 0.6973, 0.6798], ["O", 0.4397, 0.5966, 0.7286], ["O", 0.165, 0.1369, 0.8753], ["O", 0.3797, 0.7657, 0.8576], ["O", 0.8462, 0.6725, 0.5693], ["Al", 0.8484, 0.8245, 0.9515], ["O", 0.8173, 0.8308, 0.6771], ["Al", 0.6603, 0.1312, 0.5888], ["O", 0.6847, 0.5857, 0.7187], ["Ca", 0.5598, 0.2352, 0.8254], ["Ca", 0.1714, 0.7106, 0.6551], ["Al", 0.8194, 0.5061, 0.951], ["Ca", 0.8167, 0.1104, 0.8036], ["Ca", 0.2499, 0.8242, 0.7214], ["O", 0.5547, 0.7453, 0.6246], ["Ca", 0.9158, 0.6855, 0.8951], ["O", 0.9793, 0.2446, 0.6202], ["O", 0.7515, 0.9088, 0.729], ["Ca", 0.2854, 0.568, 0.6936], ["O", 0.3609, 0.3369, 0.9213], ["O", 0.9848, 0.9901, 0.965], ["Ca", 0.3896, 0.9016, 0.895], ["O", 0.142, 0.7986, 0.9034], ["O", 0.4284, 0.2268, 0.7874], ["O", 0.7379, 0.0701, 0.6758], ["Al", 0.4694, 0.5782, 0.6377], ["O", 0.5684, 0.6774, 0.8717], ["O", 0.9778, 0.4966, 0.571], ["O", 0.9921, 0.1449, 0.9204], ["O", 0.3224, 0.6264, 0.5702], ["Ca", 0.6307, 0.3624, 0.6985], ["O", 0.6283, 0.2566, 0.6031]]}, "structure_after_r2scan": {"lattice_angstrom": [[9.567, 5.524, 0.0], [-9.567, 5.524, 0.0], [0.0, 0.0, 52.573]], "sites_fractional": [["Ga", 0.0017, 0.5028, 0.5366], ["Ga", 0.1716, 0.835, 0.5352], ["Ga", 0.9986, 0.9973, 0.5329], ["Ga", 0.1686, 0.3311, 0.5339], ["Ga", 0.3288, 0.6578, 0.5364], ["Ga", 0.3339, 0.1657, 0.5322], ["Ga", 0.509, 0.5027, 0.5347], ["Ga", 0.6668, 0.837, 0.5356], ["Ga", 0.4966, 0.999, 0.5348], ["Ga", 0.6629, 0.3301, 0.5236], ["Ga", 0.8337, 0.6722, 0.535], ["Ga", 0.8322, 0.1713, 0.5346], ["N", 0.1663, 0.6653, 0.5225], ["N", 0.3359, 0.0013, 0.521], ["N", 0.1654, 0.1644, 0.5209], ["N", 0.3373, 0.4964, 0.5223], ["N", 0.4962, 0.8315, 0.5232], ["N", 0.4975, 0.3329, 0.5199], ["N", 0.6696, 0.6727, 0.5217], ["N", 0.8337, 0.0042, 0.5223], ["N", 0.664, 0.1626, 0.5206], ["N", 0.8319, 0.5007, 0.5223], ["N", 0.002, 0.8325, 0.5218], ["N", 0.0018, 0.3357, 0.5227], ["Ga", 0.1674, 0.6669, 0.4854], ["Ga", 0.3335, 0.9994, 0.4844], ["Ga", 0.1659, 0.1665, 0.4841], ["Ga", 0.3339, 0.5001, 0.4851], ["Ga", 0.4989, 0.832, 0.4856], ["Ga", 0.4964, 0.3337, 0.4829], ["Ga", 0.6672, 0.6681, 0.4849], ["Ga", 0.8331, 1.0, 0.485], ["Ga", 0.6661, 0.1624, 0.4832], ["Ga", 0.8373, 0.5041, 0.484], ["Ga", 0.001, 0.8335, 0.4848], ["Ga", 0.0007, 0.3342, 0.4852], ["N", 0.0, 0.5, 0.4721], ["N", 0.1667, 0.8333, 0.4721], ["N", 0.0, 0.0, 0.4721], ["N", 0.1667, 0.3333, 0.4721], ["N", 0.3333, 0.6667, 0.4721], ["N", 0.3333, 0.1667, 0.4721], ["N", 0.5, 0.5, 0.4721], ["N", 0.6667, 0.8333, 0.4721], ["N", 0.5, 0.0, 0.4721], ["N", 0.6667, 0.3333, 0.4721], ["N", 0.8333, 0.6667, 0.4721], ["N", 0.8333, 0.1667, 0.4721], ["Ga", 0.0, 0.5, 0.4349], ["Ga", 0.1667, 0.8333, 0.4349], ["Ga", 0.0, 0.0, 0.4349], ["Ga", 0.1667, 0.3333, 0.4349], ["Ga", 0.3333, 0.6667, 0.4349], ["Ga", 0.3333, 0.1667, 0.4349], ["Ga", 0.5, 0.5, 0.4349], ["Ga", 0.6667, 0.8333, 0.4349], ["Ga", 0.5, 0.0, 0.4349], ["Ga", 0.6667, 0.3333, 0.4349], ["Ga", 0.8333, 0.6667, 0.4349], ["Ga", 0.8333, 0.1667, 0.4349], ["N", 0.1667, 0.6667, 0.4227], ["N", 0.3333, 1.0, 0.4227], ["N", 0.1667, 0.1667, 0.4227], ["N", 0.3333, 0.5, 0.4227], ["N", 0.5, 0.8333, 0.4227], ["N", 0.5, 0.3333, 0.4227], ["N", 0.6667, 0.6667, 0.4227], ["N", 0.8333, 1.0, 0.4227], ["N", 0.6667, 0.1667, 0.4227], ["N", 0.8333, 0.5, 0.4227], ["N", 0.0, 0.8333, 0.4227], ["N", 1.0, 0.3333, 0.4227], ["Ga", 0.1667, 0.6667, 0.3855], ["Ga", 0.3333, 1.0, 0.3855], ["Ga", 0.1667, 0.1667, 0.3855], ["Ga", 0.3333, 0.5, 0.3855], ["Ga", 0.5, 0.8333, 0.3855], ["Ga", 0.5, 0.3333, 0.3855], ["Ga", 0.6667, 0.6667, 0.3855], ["Ga", 0.8333, 1.0, 0.3855], ["Ga", 0.6667, 0.1667, 0.3855], ["Ga", 0.8333, 0.5, 0.3855], ["Ga", 0.0, 0.8333, 0.3855], ["Ga", 1.0, 0.3333, 0.3855], ["N", 0.0, 0.5, 0.3733], ["N", 0.1667, 0.8333, 0.3733], ["N", 0.0, 0.0, 0.3733], ["N", 0.1667, 0.3333, 0.3733], ["N", 0.3333, 0.6667, 0.3733], ["N", 0.3333, 0.1667, 0.3733], ["N", 0.5, 0.5, 0.3733], ["N", 0.6667, 0.8333, 0.3733], ["N", 0.5, 0.0, 0.3733], ["N", 0.6667, 0.3333, 0.3733], ["N", 0.8333, 0.6667, 0.3733], ["N", 0.8333, 0.1667, 0.3733], ["Ga", 0.0, 0.5, 0.3361], ["Ga", 0.1667, 0.8333, 0.3361], ["Ga", 0.0, 0.0, 0.3361], ["Ga", 0.1667, 0.3333, 0.3361], ["Ga", 0.3333, 0.6667, 0.3361], ["Ga", 0.3333, 0.1667, 0.3361], ["Ga", 0.5, 0.5, 0.3361], ["Ga", 0.6667, 0.8333, 0.3361], ["Ga", 0.5, 0.0, 0.3361], ["Ga", 0.6667, 0.3333, 0.3361], ["Ga", 0.8333, 0.6667, 0.3361], ["Ga", 0.8333, 0.1667, 0.3361], ["N", 0.1667, 0.6667, 0.3239], ["N", 0.3333, 1.0, 0.3239], ["N", 0.1667, 0.1667, 0.3239], ["N", 0.3333, 0.5, 0.3239], ["N", 0.5, 0.8333, 0.3239], ["N", 0.5, 0.3333, 0.3239], ["N", 0.6667, 0.6667, 0.3239], ["N", 0.8333, 1.0, 0.3239], ["N", 0.6667, 0.1667, 0.3239], ["N", 0.8333, 0.5, 0.3239], ["N", 0.0, 0.8333, 0.3239], ["N", 1.0, 0.3333, 0.3239], ["H", 0.3333, 1.0, 0.3045], ["H", 0.1667, 0.1667, 0.3045], ["H", 0.3333, 0.5, 0.3045], ["H", 0.5, 0.8333, 0.3045], ["H", 0.6667, 0.6667, 0.3045], ["H", 0.6667, 0.1667, 0.3045], ["H", 0.8333, 0.5, 0.3045], ["H", 0.0, 0.8333, 0.3045], ["H", 1.0, 0.3333, 0.3045], ["Ga", 0.9992, 0.5048, 0.9974], ["Ga", 0.1703, 0.8373, 0.9985], ["Ga", 0.9994, 0.9975, 0.0008], ["Ga", 0.1673, 0.3339, 0.0001], ["Ga", 0.3299, 0.665, 0.999], ["Ga", 0.334, 0.168, 0.0027], ["Ga", 0.4985, 0.4995, 0.0008], ["Ga", 0.6678, 0.8327, 0.9979], ["Ga", 0.5007, 0.0003, 0.0001], ["Ga", 0.6662, 0.3326, 0.9991], ["Ga", 0.8322, 0.6651, 0.0007], ["Ga", 0.8371, 0.1676, 0.0], ["N", 0.1645, 0.6689, 0.0114], ["N", 0.3346, 0.001, 0.0129], ["N", 0.1642, 0.1653, 0.0128], ["N", 0.3309, 0.4991, 0.0126], ["N", 0.5019, 0.833, 0.011], ["N", 0.5025, 0.3342, 0.0128], ["N", 0.6662, 0.667, 0.0119], ["N", 0.8324, 0.9982, 0.0121], ["N", 0.6699, 0.1676, 0.0116], ["N", 0.8325, 0.4995, 0.012], ["N", 0.0012, 0.8323, 0.0117], ["N", 0.0024, 0.3388, 0.011], ["Ga", 0.166, 0.6668, 0.0485], ["Ga", 0.3332, 0.9993, 0.0496], ["Ga", 0.1659, 0.1666, 0.0498], ["Ga", 0.3327, 0.5001, 0.0494], ["Ga", 0.5005, 0.833, 0.0486], ["Ga", 0.5014, 0.3341, 0.0496], ["Ga", 0.6666, 0.6672, 0.0491], ["Ga", 0.8324, 0.9993, 0.0492], ["Ga", 0.6671, 0.167, 0.049], ["Ga", 0.8336, 0.4997, 0.049], ["Ga", 0.0008, 0.8331, 0.0491], ["Ga", 0.0006, 0.3351, 0.0487], ["N", 0.0, 0.5, 0.0616], ["N", 0.1667, 0.8333, 0.0616], ["N", 0.0, 0.0, 0.0616], ["N", 0.1667, 0.3333, 0.0616], ["N", 0.3333, 0.6667, 0.0616], ["N", 0.3333, 0.1667, 0.0616], ["N", 0.5, 0.5, 0.0616], ["N", 0.6667, 0.8333, 0.0616], ["N", 0.5, 0.0, 0.0616], ["N", 0.6667, 0.3333, 0.0616], ["N", 0.8333, 0.6667, 0.0616], ["N", 0.8333, 0.1667, 0.0616], ["Ga", 0.0, 0.5, 0.0988], ["Ga", 0.1667, 0.8333, 0.0988], ["Ga", 0.0, 0.0, 0.0988], ["Ga", 0.1667, 0.3333, 0.0988], ["Ga", 0.3333, 0.6667, 0.0988], ["Ga", 0.3333, 0.1667, 0.0988], ["Ga", 0.5, 0.5, 0.0988], ["Ga", 0.6667, 0.8333, 0.0988], ["Ga", 0.5, 0.0, 0.0988], ["Ga", 0.6667, 0.3333, 0.0988], ["Ga", 0.8333, 0.6667, 0.0988], ["Ga", 0.8333, 0.1667, 0.0988], ["N", 0.1667, 0.6667, 0.111], ["N", 0.3333, 1.0, 0.111], ["N", 0.1667, 0.1667, 0.111], ["N", 0.3333, 0.5, 0.111], ["N", 0.5, 0.8333, 0.111], ["N", 0.5, 0.3333, 0.111], ["N", 0.6667, 0.6667, 0.111], ["N", 0.8333, 1.0, 0.111], ["N", 0.6667, 0.1667, 0.111], ["N", 0.8333, 0.5, 0.111], ["N", 0.0, 0.8333, 0.111], ["N", 1.0, 0.3333, 0.111], ["Ga", 0.1667, 0.6667, 0.1482], ["Ga", 0.3333, 1.0, 0.1482], ["Ga", 0.1667, 0.1667, 0.1482], ["Ga", 0.3333, 0.5, 0.1482], ["Ga", 0.5, 0.8333, 0.1482], ["Ga", 0.5, 0.3333, 0.1482], ["Ga", 0.6667, 0.6667, 0.1482], ["Ga", 0.8333, 1.0, 0.1482], ["Ga", 0.6667, 0.1667, 0.1482], ["Ga", 0.8333, 0.5, 0.1482], ["Ga", 0.0, 0.8333, 0.1482], ["Ga", 1.0, 0.3333, 0.1482], ["N", 0.0, 0.5, 0.1604], ["N", 0.1667, 0.8333, 0.1604], ["N", 0.0, 0.0, 0.1604], ["N", 0.1667, 0.3333, 0.1604], ["N", 0.3333, 0.6667, 0.1604], ["N", 0.3333, 0.1667, 0.1604], ["N", 0.5, 0.5, 0.1604], ["N", 0.6667, 0.8333, 0.1604], ["N", 0.5, 0.0, 0.1604], ["N", 0.6667, 0.3333, 0.1604], ["N", 0.8333, 0.6667, 0.1604], ["N", 0.8333, 0.1667, 0.1604], ["Ga", 0.0, 0.5, 0.1976], ["Ga", 0.1667, 0.8333, 0.1976], ["Ga", 0.0, 0.0, 0.1976], ["Ga", 0.1667, 0.3333, 0.1976], ["Ga", 0.3333, 0.6667, 0.1976], ["Ga", 0.3333, 0.1667, 0.1976], ["Ga", 0.5, 0.5, 0.1976], ["Ga", 0.6667, 0.8333, 0.1976], ["Ga", 0.5, 0.0, 0.1976], ["Ga", 0.6667, 0.3333, 0.1976], ["Ga", 0.8333, 0.6667, 0.1976], ["Ga", 0.8333, 0.1667, 0.1976], ["N", 0.1667, 0.6667, 0.2098], ["N", 0.3333, 1.0, 0.2098], ["N", 0.1667, 0.1667, 0.2098], ["N", 0.3333, 0.5, 0.2098], ["N", 0.5, 0.8333, 0.2098], ["N", 0.5, 0.3333, 0.2098], ["N", 0.6667, 0.6667, 0.2098], ["N", 0.8333, 1.0, 0.2098], ["N", 0.6667, 0.1667, 0.2098], ["N", 0.8333, 0.5, 0.2098], ["N", 0.0, 0.8333, 0.2098], ["N", 1.0, 0.3333, 0.2098], ["H", 0.3333, 1.0, 0.2292], ["H", 0.1667, 0.1667, 0.2292], ["H", 0.3333, 0.5, 0.2292], ["H", 0.5, 0.8333, 0.2292], ["H", 0.6667, 0.6667, 0.2292], ["H", 0.6667, 0.1667, 0.2292], ["H", 0.8333, 0.5, 0.2292], ["H", 0.0, 0.8333, 0.2292], ["H", 1.0, 0.3333, 0.2292], ["O", 0.506, 0.0196, 0.5704], ["O", 0.7827, 0.4891, 0.9186], ["Ca", 0.621, 0.7711, 0.7625], ["Ca", 0.2404, 0.5349, 0.7594], ["Ca", 0.2512, 0.3207, 0.8428], ["Ca", 0.3868, 0.3918, 0.5937], ["Ca", 0.1192, 0.4472, 0.593], ["O", 0.8013, 0.1829, 0.5688], ["Ca", 0.8308, 0.7935, 0.8118], ["O", 0.7776, 0.3195, 0.7204], ["Ca", 0.4911, 0.0113, 0.6843], ["Ca", 0.6851, 0.1553, 0.9427], ["Ca", 0.736, 0.1907, 0.8682], ["O", 0.7452, 0.4181, 0.6629], ["O", 0.4423, 0.1815, 0.6763], ["O", 0.4839, 0.4308, 0.8266], ["O", 0.0122, 0.0005, 0.8098], ["O", 0.205, 0.1435, 0.6108], ["O", 0.2571, 0.3738, 0.7934], ["Ca", 0.8008, 0.6542, 0.6548], ["Al", 0.0967, 0.3739, 0.8007], ["O", 0.3671, 0.0712, 0.9216], ["Ca", 0.7568, 0.4457, 0.5783], ["O", 0.1784, 0.8664, 0.6266], ["Ca", 0.4906, 0.1822, 0.7581], ["O", 0.0969, 0.4804, 0.6689], ["O", 0.2951, 0.4711, 0.6229], ["Ca", 0.8819, 0.0443, 0.6946], ["O", 0.2003, 0.8743, 0.9637], ["O", 0.567, 0.5087, 0.6267], ["Ca", 0.8964, 0.3872, 0.7567], ["O", 0.4954, 0.0247, 0.9655], ["Ca", 0.0195, 0.8151, 0.5925], ["Ca", 0.5892, 0.8833, 0.841], ["O", 0.8304, 0.6671, 0.9644], ["O", 0.3369, 0.1745, 0.9669], ["O", 0.685, 0.3462, 0.964], ["O", 0.4559, 0.0181, 0.7279], ["O", 0.356, 0.7002, 0.9108], ["O", 0.0558, 0.3359, 0.8323], ["O", 0.8691, 0.848, 0.6219], ["O", 0.6693, 0.0317, 0.6137], ["O", 0.1139, 0.5659, 0.7305], ["O", 0.6945, 0.1968, 0.771], ["Ca", 0.7892, 0.2368, 0.6416], ["Ca", 0.1737, 0.6872, 0.9394], ["O", 0.0129, 0.0042, 0.5686], ["Ca", 0.1329, 0.0086, 0.9114], ["Al", 0.167, 0.1489, 0.5787], ["O", 0.678, 0.864, 0.8006], ["O", 0.865, 0.8325, 0.9184], ["Al", 0.3355, 0.323, 0.9537], ["Ca", 0.14, 0.133, 0.78], ["Ca", 0.1791, 0.3167, 0.8993], ["Ca", 0.0845, 0.9903, 0.6435], ["Ca", 0.9098, 0.7846, 0.7116], ["O", 0.1199, 0.9495, 0.7268], ["Al", 0.9985, 0.1496, 0.9523], ["Ca", 0.9797, 0.0006, 0.8523], ["O", 0.6237, 0.1046, 0.8317], ["Ca", 0.2638, 0.1446, 0.7033], ["O", 0.3162, 0.6555, 0.9651], ["Al", 0.3947, 0.6621, 0.8804], ["O", 0.6836, 0.8168, 0.9623], ["Ca", 0.5453, 0.3112, 0.6415], ["O", 0.5445, 0.5219, 0.7726], ["O", 0.7969, 0.0218, 0.8607], ["Ca", 0.134, 0.3196, 0.6494], ["Ca", 0.7402, 0.9282, 0.8987], ["Ca", 0.9387, 0.4828, 0.6934], ["Ca", 0.4753, 0.8128, 0.5906], ["O", 0.1648, 0.3018, 0.5694], ["O", 0.4349, 0.3179, 0.7305], ["Al", 0.4293, 0.3969, 0.795], ["O", 0.6323, 0.0641, 0.9029], ["O", 0.4477, 0.5742, 0.6721], ["Ca", 0.6217, 0.5532, 0.8593], ["Ca", 0.7116, 0.9055, 0.644], ["O", 0.143, 0.5497, 0.7961], ["Al", 0.3497, 0.0313, 0.9539], ["O", 0.2769, 0.4921, 0.8689], ["O", 0.3228, 0.7903, 0.6873], ["O", 0.8606, 0.1653, 0.9651], ["O", 0.8432, 0.7359, 0.8518], ["O", 0.1981, 0.8624, 0.5689], ["Ca", 0.6827, 0.0926, 0.7337], ["Ca", 0.539, 0.3051, 0.9088], ["Ca", 0.4745, 0.6532, 0.9421], ["O", 0.6727, 0.8513, 0.5702], ["Ca", 0.334, 0.024, 0.5959], ["Ca", 0.1791, 0.5838, 0.8401], ["O", 0.9939, 0.2669, 0.7757], ["Ca", 0.6802, 0.6904, 0.5943], ["O", 0.5591, 0.4926, 0.5674], ["O", 0.9799, 0.5265, 0.9626], ["O", 0.6062, 0.3328, 0.8679], ["O", 0.164, 0.2902, 0.9645], ["O", 0.0965, 0.1372, 0.6765], ["O", 0.467, 0.4782, 0.9666], ["Ca", 0.5997, 0.727, 0.701], ["Al", 0.516, 0.4948, 0.7391], ["Ca", 0.8685, 0.0537, 0.5936], ["O", 0.3294, 0.1802, 0.567], ["O", 0.9869, 0.7016, 0.6809], ["O", 0.4315, 0.5981, 0.734], ["O", 0.1735, 0.152, 0.8728], ["O", 0.3658, 0.7701, 0.8584], ["O", 0.8404, 0.6699, 0.5699], ["Al", 0.8393, 0.8221, 0.9512], ["O", 0.7975, 0.8282, 0.6784], ["Al", 0.6557, 0.1293, 0.5888], ["O", 0.6747, 0.5879, 0.7215], ["Ca", 0.5161, 0.2279, 0.8307], ["Ca", 0.1637, 0.7149, 0.6564], ["Al", 0.8182, 0.5067, 0.9511], ["Ca", 0.7781, 0.1129, 0.8014], ["Ca", 0.2319, 0.8252, 0.7232], ["O", 0.5375, 0.7366, 0.6241], ["Ca", 0.9045, 0.686, 0.8945], ["O", 0.9667, 0.2478, 0.6208], ["O", 0.7336, 0.9153, 0.7298], ["Ca", 0.2738, 0.5724, 0.6964], ["O", 0.3617, 0.3481, 0.9213], ["O", 0.9783, 0.986, 0.9648], ["Ca", 0.3722, 0.9063, 0.8953], ["O", 0.1295, 0.803, 0.903], ["O", 0.3849, 0.219, 0.791], ["O", 0.7165, 0.0658, 0.6736], ["Al", 0.455, 0.5737, 0.6389], ["O", 0.5721, 0.7132, 0.8776], ["O", 0.9741, 0.4944, 0.5708], ["O", 0.0048, 0.1416, 0.9198], ["O", 0.3183, 0.6236, 0.5704], ["Ca", 0.6173, 0.3591, 0.701], ["O", 0.634, 0.2573, 0.6054]]}, "definitions": "The barrier for holes is the channel's valence edge less the insulator's, and that for electrons is the insulator's conduction edge less the channel's. By our own rule, the glass's valence edge passes over one filled level for every 20 anions, which in oxides usually puts it 0.2 to 0.7 eV under the highest, and with nitrogen can put it further. Its conduction edge passes over up to as many empty levels that are spread over fewer than ten atoms.", "run_times": ["r²SCAN and HSE06 on the channel's crystal (4 atoms): 11 s on 16 vCPUs (Intel Xeon).", "melt, quench and vibrations of the glass with PET-MAD, 6 runs (105 atoms): 868 to 1,106 s each on 4 vCPUs (Intel Xeon).", "r²SCAN relaxation of the glass in the DFT code, 6 runs (105 atoms): 165 to 1,285 s each on 16 vCPUs (AMD EPYC, Intel Xeon).", "levels of the glass in the DFT code, once with HSE06 and twice with dielectric-dependent PBE0, 6 runs (105 atoms): 222 to 807 s each on 16 vCPUs (AMD EPYC, Intel Xeon).", "melt and quench of the insulator on the channel with PET-MAD, 10 runs (303 atoms): 1,253 to 3,545 s each on 16 vCPUs (AMD EPYC).", "r²SCAN relaxation of the stack in the DFT code, 10 runs (393 atoms): 460 to 1,473 s each on 16 vCPUs (AMD EPYC, Intel Xeon)."]}